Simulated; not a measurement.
{"formula": "Ca7Sb3N2", "space_group": "Cmmm", "property": "electric field gradients and quadrupole couplings", "method": {"name": "r²SCAN", "program": "dft", "known_error": "In our tests on 74 crystals, 83 quadrupole couplings of various elements lay typically 10% from the measured ones, and within 25% four times in five, though small ones can be far off."}, "notes": ["The gradients are for atoms at rest. Vzz is the tensor's principal value of largest size. A coupling is the size of eQVzz/h, for the isotope's tabulated quadrupole moment Q (Stone, IAEA, INDC(NDS)-0833, 2021). A site's number counts its element's sites in the structure's order.", "Spin–orbit coupling is left out, which can move the gradients at and beside Sb. In our tests it moved some heavy elements' by next to nothing, and Bi's in Bi₂Se₃ by over half."], "caution": "Some of these results are doubtful; see the notes after them.", "structure": {"cell": {"a": 4.867, "b": 25.056, "c": 4.759}, "sites": [["Ca", "2a", 0, 0, 0], ["Ca", "4i", 0, 0.1935, 0], ["Ca", "4i", 0, 0.4026, 0], ["Ca", "4j", 0, 0.0967, 0.5], ["Sb", "2c", 0.5, 0, 0.5], ["Sb", "4j", 0, 0.3124, 0.5], ["N", "4i", 0, 0.0976, 0]], "relaxed_in": "r²SCAN", "starting_structure": "a calculated one from the Alexandria database"}, "values": {"sites": {"Ca1": {"Vzz_1e21_V_per_m2": -8.4, "asymmetry": 0.04, "isotope": "43Ca", "quadrupole_coupling_size_MHz": 8.29, "highest_NQR_line_MHz": 1.78}, "Ca2": {"Vzz_1e21_V_per_m2": -2.34, "asymmetry": 0.16, "isotope": "43Ca", "quadrupole_coupling_size_MHz": 2.3, "highest_NQR_line_MHz": 0.492}, "Ca3": {"Vzz_1e21_V_per_m2": -8.29, "asymmetry": 0.06, "isotope": "43Ca", "quadrupole_coupling_size_MHz": 8.18, "highest_NQR_line_MHz": 1.75}, "Ca4": {"Vzz_1e21_V_per_m2": -9.75, "asymmetry": 0.05, "isotope": "43Ca", "quadrupole_coupling_size_MHz": 9.62, "highest_NQR_line_MHz": 2.06}, "Sb1": {"Vzz_1e21_V_per_m2": 3.39, "asymmetry": 0.68, "Vzz_axis": "along b", "isotope": "121Sb", "quadrupole_coupling_size_MHz": 44.5, "highest_NQR_line_MHz": 12.4}, "Sb2": {"Vzz_1e21_V_per_m2": 14.3, "asymmetry": 0.31, "Vzz_axis": "along b", "isotope": "121Sb", "quadrupole_coupling_size_MHz": 188, "highest_NQR_line_MHz": 55.5}, "N": {"Vzz_1e21_V_per_m2": -0.98, "asymmetry": 0.31, "isotope": "14N", "quadrupole_coupling_size_MHz": 0.484, "highest_NQR_line_MHz": 0.4}}}, "ground_state": {"method": "r²SCAN", "program": "dft", "energy_above_hull_meV_per_atom": 76, "magnetic_order": "none"}, "notes_on_the_results": {"notes": ["At Sb1, a coarser mesh of k-points changes the gradient by 9%.", "By Löwdin's projections, Sb1's p orbital along the axis of Vzz holds 1.36 electrons, and the two across it 1.41 each on average; Sb2's p orbital along the axis of Vzz holds 1.25 electrons, and the two across it 1.40 each on average. These counts move charge from anions to cations, so they compare only between sites with like neighbours, and to about 0.03 electron. In our tests an imbalance of under 0.2 electron followed the gradient poorly.", "At Ca1, Ca2, Ca3, Ca4 and N, a coarser mesh of k-points may change the gradient by up to a quarter, or by 0.04 × 10²¹ V/m² where it is small.", "The remaining notes are on the crystal's structure and ground state.", "Another structure of this formula, one from Alexandria in space group I4/mmm, lies 47 meV per atom below the crystal."]}, "run_times": {"this_property": ["r²SCAN single point with electric field gradients (12 atoms, 630 k-points): 20 s on 16 vCPUs (Intel Xeon).", "r²SCAN single point with electric field gradients (12 atoms, 280 k-points): 46 s on 4 vCPUs (Intel Xeon).", "r²SCAN single point (12 atoms, 280 k-points): 50 s on 4 vCPUs (Intel Xeon).", "Together these used 12 vCPU-minutes."]}}